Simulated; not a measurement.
{"formula": "SrMoO4", "space_group": "P2_1/c", "property": "point defect", "of": {"defect": "N on O's site", "site": ["O", "4e", 0.3373, 0.6043, 0.0128]}, "method": {"name": "r²SCAN supercell at one k-point, searched from several starting structures in PBEsol, corrected for its size, and set against HSE06's band edges", "program": "VASP 6.6.1, with our DFT code for the band edges and the permittivity, and pydefect 0.10.1 for the correction", "known_error": "Twenty-four acceptors' levels were 0.26 eV from measured ones on average, and mostly too deep, and localised holes were up to 0.8 eV too deep; formation energies were 0.5 eV off for Schottky and Frenkel pairs, nearly all in halides, and a like calculation of neutral oxygen vacancies was 0.8 eV off."}, "notes": ["The remaining notes are on the crystal's structure and ground state.", "In a wide-gap oxide of Ti, V, Nb, Ta, Mo or W, the gap in r²SCAN is typically 0 to 15% below the measured edge of absorption, by our tests."], "caution": "Some of these results are doubtful; see the notes after them.", "structure": {"cell": {"a": 7.088, "b": 7.521, "c": 8.726, "beta": 126.66}, "sites": [["Sr", "4e", 0.1727, 0.1522, 0.2731], ["Mo", "4e", 0.3152, 0.6653, 0.1965], ["O", "4e", 0.1239, 0.6498, 0.6116], ["O", "4e", 0.1845, 0.0025, 0.7486], ["O", "4e", 0.3373, 0.6043, 0.0128], ["O", "4e", 0.392, 0.2188, 0.113]], "relaxed_in": "r²SCAN", "starting_structure": "a guess, made by putting other elements into another crystal's structure, and relaxing or resizing it with learned potentials"}, "values": {"host_band_gap_eV": 5.74, "stable_charges": [3, 2, 1, 0, -1], "further_charges_may_be_stable": true, "transition_levels": [{"charges": "+3/+2", "above_valence_band_eV": 1.75, "below_conduction_band_eV": 4.0}, {"charges": "+2/+1", "above_valence_band_eV": 1.84, "below_conduction_band_eV": 3.9}, {"charges": "+1/0", "above_valence_band_eV": null, "below_conduction_band_eV": null}, {"charges": "0/-1", "above_valence_band_eV": 2.58, "below_conduction_band_eV": 3.16, "kind": "hole localised at the defect"}], "formation_energy_with_fermi_level_at_valence_band_top_eV": {"+3": -3.11, "+2": -1.36, "+1": 0.48, "0": 2.75, "-1": 5.34}, "formation_energy_with_fermi_level_in_mid_gap_eV": 2.46, "growth_for_these_energies": {"favours_the_defect": "most", "chemical_potentials_from_elements_at_0_K_eV": {"N": -1.03, "O": -3.13}, "in_equilibrium_with": ["N₂ gas at 1000 K and 1 bar", "solid SrMoO₃ from the Materials Project"]}, "unpaired_electrons": {"+3": 0, "+2": 1, "+1": 0, "0": 1, "-1": 0}, "capture_of_a_carrier": {"charge_before": 0, "captures": "electron", "zero_phonon_line_eV": 3.16, "relaxation_energy_eV": 1.07, "mean_phonon_energy_meV": 64, "huang_rhys_factor": 16.7, "classical_barrier_to_nonradiative_capture_eV": 1.03, "emission_peak_if_radiative_eV": 2.1, "emission_width_at_300_K_eV": 0.67}}, "ground_state": {"method": "r²SCAN", "program": "our DFT code", "energy_above_hull_meV_per_atom": 53, "magnetic_order": "none"}, "notes_on_the_results": {"notes": ["Charges from +3 to −1 were calculated, in a supercell of 72 atoms whose images lie 10.3 Å apart. There, at one mean-value k-point, away from Γ, VASP relaxed 17 defect structures with PBEsol, and then, with r²SCAN, the best at each charge that the defect held. A relaxation stops, often at its first step in the second functional, once it is predicted to gain under 4 meV more in the first or 8 meV in the second, and that gain is counted. One that runs out of steps may have up to 50 meV left. The size correction (after Kumagai and Oba) uses a static permittivity of 7.6 to 11.5 by axis. Of three sites it is on the one that is lowest at a charge of −1, by 0.06 and 0.21 eV in PBEsol. Its other charges were started only there, and on another site its levels may differ. Of the four sites that O has, only three were calculated.", "Aligned by the mean electrostatic potential, HSE06's valence-band top lies 0.71 eV below r²SCAN's, and its conduction-band bottom 0.40 eV above r²SCAN's, whose gap is 4.64 eV with the supercell's settings. Unless it is said below, a deep level stays put while those edges move, so its depth changes by that edge's shift.", "The level (+1/0) isn't settled, since if the localised hole comes out too deep, it comes out too near the valence band. The crossing (+1/−1) doesn't depend on that, and lies 2.43 eV above the valence-band top. At the level (0/−1) the hole is localised on a single N (one with 1 Mo and 3 Sr neighbours). Its energy is taken from the orbital that it empties, in the distorted cell with that orbital filled, since r²SCAN would spread it out, and moves with the valence-band top from r²SCAN to HSE06.", "At a charge of −1, it has 1 Mo at 1.74 Å and 1 Sr at 2.58 Å, where O had 1 Mo at 1.76 Å and 1 Sr at 2.56 Å. At a charge of +1, it has 1 O at 1.45 Å, 1 Mo at 1.87 Å and 1 Sr at 2.60 Å, where O had 1 Mo at 1.76 Å and 1 Sr at 2.56 Å, and lies 0.9 Å off the site, and 2 O atoms have moved 0.5 to 0.7 Å towards the defect's site. At a charge of +2, with one unpaired electron and 80% of the atoms' spin on one N and one O, it has 1 O at 1.35 Å and 1 Sr at 2.57 Å, where O had 1 Mo at 1.76 Å and 1 Sr at 2.56 Å (of which 1 Mo is now 1.98 Å away), and lies 0.7 Å off the site, and 2 O atoms have moved 1.1 Å off their sites. At a charge of +3, it has 2 O at 1.40 to 1.48 Å, where O had 1 Mo at 1.76 Å and 1 Sr at 2.56 Å (of which 1 Sr is now 2.90 Å away and 1 Mo is now 2.08 Å away), and lies 1.0 Å off the site, and 2 O atoms have moved 0.9 to 1.0 Å towards the defect's site. At a charge of 0 the defect has the localised hole. 50% of its orbital is on one N, with 20% on one O and 14% on one Mo nearby. The N's bond to Mo, of 1.74 Å, lengthens by 0.07 Å, and its 3 bonds to Sr, of 2.58 to 3.07 Å, lengthen by between 0.03 and 0.40 Å. The N moves 0.27 Å relative to those neighbours.", "At a charge of 0 the defect can capture an electron from the conduction-band bottom, which frees 3.16 eV. The atoms then move, by 4.3 amu^½ Å in mass-weighted distance, and give 1.07 eV to phonons, so the emission peaks at 2.10 eV. Of that relaxation, 0.39 eV is the correction for the cell's size, mostly for the ions' polarisation beyond it. The motion and its forces are only those within the cell. By the forces that set off that motion, the phonons' mean energy is 64 meV, and so the Huang–Rhys factor is 17. That makes the band 0.62 eV wide at half its height in the cold, and 0.67 eV at 300 K. The two states' parabolas cross 1.0 eV up, which is the classical barrier to capture without light. Any error in HSE06's gap passes into these energies. Stiff modes rule the phonons' mean energy, so the Huang–Rhys factor is a lower bound. The electron is taken from its band's edge, though by this method it first traps itself in this crystal, by 1.10 eV, which would lower the zero-phonon line by as much. In our tests in GaN, this method's emission peaks were 0.15 to 0.9 eV too low.", "At a charge of +3 at least one starting structure didn't settle, or rearranged the whole cell, and is left out.", "By this method a hole also traps itself in the perfect crystal, by 0.77 eV, so no more than the rest of its depth binds it to the defect.", "These numbers aren't settled, and are only for information. Counted from the valence-band top, the runs put the level (+1/0) at 2.28 eV.", "N₂ and O₂ are taken as no richer than at 1000 K and 1 bar, and all else is at 0 K. With the Fermi level less than 1.04 eV above the valence-band top, or less than 0.41 eV below the conduction-band bottom, its energy is below zero, so it would form until it had pushed the Fermi level back.", "The charges +2 and 0 are stable by 0.15 eV at most, which is within this method's error, so they may not all be stable. No charge more positive than +3 was calculated, though it may reach one, so a level may be missing, and the formation energy too high. Only the nearest neighbours are listed, so longer bonds may be left out. In such a compound of Mo, HSE06's gap may be too wide as well as too narrow, and the levels' depths err with it. The edges' error also passes into the formation energies of charged states, and of those with a shallow or localised carrier.", "The remaining notes are on the crystal's structure and ground state.", "The crystal lies 53 meV per atom above another structure of this formula, one from the Materials Project in space group I4_1/a."]}, "run_times": {"this_property": ["Our DFT code, r²SCAN single point (24 atoms, 30 k-points): 12 s on 4 vCPUs (AMD EPYC).", "Our DFT code, HSE06 single point with band energies (24 atoms, 20 k-points, bands at 5 k-points): 2.6 min on 16 vCPUs (AMD EPYC).", "Our DFT code, r²SCAN single point with band energies (24 atoms, 48 k-points, bands at 4 k-points): 15 s on 4 vCPUs (AMD EPYC).", "Our DFT code, r²SCAN DFPT Γ-point phonons, permittivity and Born charges with their ground state (24 atoms, 30 k-points, further k-points of its own for the field's response): 71 s on 16 vCPUs (AMD EPYC).", "pydefect, finite-size charge corrections, 27 runs: 2 to 4 s each on 4 vCPUs, summing to 70 s.", "Its runs, timed or not, include those on the perfect crystal, and any on an element, but not those behind its hull of competing phases."]}}